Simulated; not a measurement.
{"formula": "Ga2AsP", "space_group": "P-4m2", "property": "barrier to an ion's migration", "of": {"ion": "P", "charge": -3, "mechanism": "vacancy", "path": "the easiest"}, "method": {"name": "r²SCAN in a supercell, on paths from nudged elastic bands in the learned potential PET-MAD", "program": "The DFT code, with UPET 0.3.1 and ASE 3.30 for the paths", "known_error": "Ions with a charge of over 2, whose supercells err more, weren't tested against measurements, but plain r²SCAN missed 15 measured barriers of other vacancies by 0.12 eV on average."}, "notes": ["The remaining notes are on the crystal's structure and ground state.", "The gap in r²SCAN is typically 20 to 30% too narrow, by our tests."], "structure": {"cell": {"a": 3.929, "c": 5.559}, "sites": [["Ga", "2g", 0, 0.5, 0.2585], ["As", "1a", 0, 0, 0], ["P", "1c", 0.5, 0.5, 0.5]], "relaxed_in": "r²SCAN", "starting_structure": "an ordered model of a disordered alloy, made by putting other elements into a structure from the Materials Project or the Crystallography Open Database and relaxing it with the learned potential PET-OMat"}, "values": {"barrier_eV": null}, "ground_state": {"method": "r²SCAN", "program": "dft", "energy_above_hull_meV_per_atom": 8, "magnetic_order": "none"}, "notes_on_the_results": {"notes": ["No barrier is given, since with the charge of P as a simple ion, the vacancy's supercell has an empty level that is no higher than the top of the crystal's valence band, so the vacancy wouldn't keep that charge in r²SCAN.", "The search ran in the learned potential PET-MAD, in a supercell of 64 atoms that repeats every 11.1 Å, with the crystal's lattice held. The vacancy is made by removing P³⁻, against a uniform background charge. A real vacancy may take a lower charge than that.", "Energies are counted from the vacancy's lowest form, and the potential's values, in the same supercell, are in brackets. Those come from structures that the potential relaxed and DFT didn't. The hop calculated in r²SCAN is one of 3.93 Å along a, with its saddle at 1.43 eV (3.12).", "DFT's steps broke off before they had settled the saddle at 1.43 eV, so that energy is only the last step's, and is no result. The potential's own energies, on structures that it relaxed and DFT didn't, give 3.12 eV in this supercell. Taken as they stand, DFT's give a path in the ab plane at 1.43 eV. That figure comes from a run that broke down, so it is no result.", "In the supercell the potential has 3.12 eV for the saddle that limits its own easiest path, and on the same structures, with no atom moved, a second potential, PET-OMat, has 2.66 eV."]}, "run_times": {"this_property": ["The learned potential PET-MAD, relaxations and nudged elastic bands for a vacancy's hops (63 atoms, at least 2 paths, minima and saddles relaxed again with 255 atoms): 5.9 min on 16 vCPUs (AMD EPYC).", "The learned potential PET-MAD, finite-difference Hessian to precondition DFT's steps, 2 runs (63 atoms): 38 to 42 s each on 4 vCPUs (Intel Xeon).", "r²SCAN single point, 13 runs (63 atoms, 1 k-point, charged cell): 23 to 34 s each on 4 vCPUs, summing to 5.8 min.", "Together these used 2.1 vCPU-hours."]}}